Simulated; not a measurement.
{"formula": "MgAl2C2", "space_group": "P-3m1", "property": "electronic permittivity and Born charges", "method": {"name": "HSE06 perturbation theory, with the ions held, on the structure from r²SCAN", "program": "dft", "known_error": "In our tests of HSE06 on 19 crystals without moments, the electronic permittivity was typically 2% from the measured one, and at worst 35% too low."}, "notes": ["The indices and the reflectance, at normal incidence, hold well below the gap and above the vibrations, and the polarisability is by Clausius and Mossotti's relation. A single permittivity is a mean over directions, and the single index and the reflectance follow from the mean electronic permittivity. The principal indices are listed lowest first, and the birefringence is their spread.", "Tensors have x along a and y in the plane of a and b, and a Born tensor is that of the atom at its site's listed position, with a row for each direction of the field.", "The structure's stability wasn't tested in HSE06.", "The remaining notes are on the crystal's structure and ground state.", "The gap in r²SCAN is typically 20 to 30% too narrow, by our tests."], "structure": {"cell": {"a": 3.373, "c": 5.784}, "sites": [["Mg", "1a", 0, 0, 0], ["Al", "2d", "1/3", "2/3", 0.3505], ["C", "2d", "1/3", "2/3", 0.7296]], "relaxed_in": "r²SCAN", "starting_structure": "a measured one from the Crystallography Open Database"}, "values": {"electronic_permittivity": 7.14, "refractive_index": 2.67, "principal_refractive_indices": [2.612, 2.612, 2.788], "birefringence": 0.176, "reflectance_below_the_gap": 0.207, "electronic_polarisability_Å3_per_formula_unit": 9.14, "electronic_permittivity_tensor": [[6.82, 0, 0], [0, 6.82, 0], [0, 0, 7.77]], "born_charges_e": [{"site": "Mg", "mean": 2.29, "tensor": [[2.03, 0, 0], [0, 2.03, 0], [0, 0, 2.81]]}, {"site": "Al", "mean": 2.18, "tensor": [[2.28, 0, 0], [0, 2.28, 0], [0, 0, 1.99]]}, {"site": "C", "mean": -3.32, "tensor": [[-3.29, 0, 0], [0, -3.29, 0], [0, 0, -3.39]]}]}, "ground_state": {"method": "r²SCAN", "program": "dft", "energy_above_hull_meV_per_atom": 0, "magnetic_order": "none"}, "run_times": {"this_property": ["HSE06 single point (5 atoms, 75 k-points): 6 s on 16 vCPUs (AMD EPYC).", "HSE06 DFPT permittivity and Born charges with their ground state (5 atoms, 75 k-points, 600-point k-mesh for the field's response in a reduced basis, 32-point k-mesh for the exact exchange in that response): 2.3 min on 16 vCPUs (AMD EPYC).", "Together these used 38 vCPU-minutes."]}}